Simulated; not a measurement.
{"formula": "Fr2AmBr4", "space_group": "I4/mmm", "property": "orbital make-up of the electronic states", "method": {"name": "r²SCAN+rVV10, with Löwdin's projections of the states", "program": "our DFT code", "known_error": "In our tests on 61 crystals, our DFT code and VASP agreed within 0.05 eV on a centre and 1 point on a share nine times in ten, but another choice of orbitals often changes a share by 10 to 60% of itself, and typically moves a centre by 0.1 eV, or by 0.3 for an early metal's d and 0.7 for a metal's p."}, "notes": ["Our DFT code projects the states on free atoms' orbitals, made orthogonal by Löwdin's method, and our own script averages over energy, so counts and shares are approximate.", "A shell's centre is the mean energy of the middle 80% of its filled states, over all its element's atoms, and its marks are the means around their 10% and 90% points. Its count includes its share of the bonds, so a formally empty shell has one too.", "Energies are from the valence-band top, and states are counted down to −12 eV, or −17 for Am 6d and Br 4p. A shell may have gaps between its marks, so its centre is a mean and needn't be a level. Weight in a distant band can pull a mark far out, and the centre too.", "In reality the 5f states of Am are much changed by spin–orbit coupling and by correlation, which are left out, so their figures are only a rough guide.", "The shares of the highest filled and the lowest empty state are means over any states that are degenerate with them. Those within 0.3 eV can differ, since a flatter band nearby can outweigh that state.", "The d shell of Am is wide enough to take in part of the neighbours' states, so its weight in the filled states can be too high.", "These states are calculated without spin–orbit coupling, which would split Br 4p.", "The remaining notes are on the crystal's structure and ground state.", "Nearly all the compounds of Am and Fr from which the hull is built are copies of like elements' compounds, so a missing competing phase is likelier than usual.", "A partly filled 5f shell has several states in r²SCAN, and a calculation can end in one that is up to 0.1 eV per atom above the lowest, with another gap and another ranking of the magnetic orders. In our tests against measurement, r²SCAN bound trivalent americium too weakly, by about 0.8 eV for each Am atom, and tetravalent by 0.4. So it can make americium divalent where it really isn't.", "The ground state's moments on americium are the spins alone, without the orbital moments that spin–orbit coupling brings. In trivalent americium, the usual kind, the orbital moment cancels the spin, so americium may really have no moment.", "r²SCAN puts the filled 5f levels of americium too high and the empty ones too low, so the real gap may be much wider than r²SCAN's, as it was by 1.5 to 2 eV in our tests of three dioxides.", "The ground state's two gaps alone don't show whether spin–orbit coupling has inverted the bands.", "With spin–orbit coupling a gap in r²SCAN+rVV10 is usually too narrow, unless the bands are inverted, so it needn't be nearer the real one than the gap without.", "r²SCAN+rVV10 can choose the wrong magnetic order, or give one to a crystal that really has none."], "caution": "Some of these results are doubtful; see the notes after them.", "values": {"filled_shells": {"Am 6d": {"electrons_per_atom": 1.3, "centre_eV": null, "lower_mark_eV": null, "upper_mark_eV": -4.3}, "Am 5f": {"electrons_per_atom": 7.0, "centre_eV": -0.25, "lower_mark_eV": -0.5, "upper_mark_eV": -0.1}, "Br 4p": {"electrons_per_atom": 5.5, "centre_eV": -4.54, "lower_mark_eV": -5.5, "upper_mark_eV": -3.9}}, "shares_within_0.3_eV_of_the_valence_band_top_percent": {"Am 5f": 96, "Br 4p": 2, "the rest": 1}, "shares_within_0.3_eV_of_the_conduction_band_bottom_percent": {"Am 6d": 20, "Br 4p": 2, "the rest": 78}, "shares_of_the_highest_filled_state_percent": {"Am 5f": 92, "Br 4p": 8}, "shares_of_the_lowest_empty_state_percent": {"the rest": 100}, "other_spins_edge_below_the_valence_band_top_eV": 3.8, "other_spins_edge_above_the_conduction_band_bottom_eV": 0.11, "top_and_bottom_have_opposite_spins": false}, "structure": {"cell": {"a": 5.836, "c": 18.296}, "sites": [["Fr", "4e", 0, 0, 0.3599], ["Am", "2a", 0, 0, 0], ["Br", "4c", 0, 0.5, 0], ["Br", "4e", 0, 0, 0.1632]], "relaxed_in": "r²SCAN+rVV10", "starting_structure": "a guess, made by putting other elements into another crystal's structure, with its cell estimated from like compounds, by learned potentials and a fit to DFT's volumes"}, "ground_state": {"method": "r²SCAN+rVV10", "program": "our DFT code", "energy_above_hull_meV_per_atom": 36, "magnetic_order": "ferromagnetic", "kind_of_order_is_decided_in_this_method": false}, "notes_on_the_results": {"notes": ["Part of Am 6d lies far down, among the s bands, which pull its lower mark down to −15.4 eV, and can pull its centre too, which comes out at −6.15 eV, so neither is given as a value.", "The rest of the states lies in shells that aren't named, such as most elements' outer s, or in no orbital, as between the atoms. At the conduction-band bottom it is so large that the named shells are a poor description. Most metals' empty p shells aren't projected on, so their neighbours' counts and shares take in part of that weight.", "The remaining notes are on the crystal's structure and ground state.", "The magnetic order is undecided, since the lowest states are too close to rank with confidence."]}, "run_times": {"this_property": ["Our DFT code, r²SCAN+rVV10 single point with density of states (7 atoms, 6×6×6 k-mesh, 10×10×10 k-mesh for the density of states, spin-polarised): 61 s on 16 vCPUs (Intel Xeon)."]}}